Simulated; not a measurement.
{"formula": "KFe2(PO4)2", "space_group": "P2_1/c", "property": "band gap", "method": {"name": "HSE06, without phonons or spin–orbit coupling", "program": "dft", "known_error": "In our tests on 44 magnetic insulators of 3d metals, HSE06 missed the measured gap, mostly an edge of absorption, by 0.7 eV on average, and was usually too wide."}, "notes": ["Coordinates of k are in the reciprocal axes of the conventional cell.", "The remaining notes are on the crystal's structure and ground state.", "r²SCAN+U can choose the wrong magnetic order, or give one to a crystal that really has none."], "values": {"band_gap_eV": 1.74, "gap_type": "direct", "valence_top_at": "Γ", "conduction_bottom_at": "Γ", "least_direct_gap_eV": 1.74, "sizes_of_the_largest_moments_within_atomic_spheres_μB": {"Fe": 4.09}}, "structure": {"cell": {"a": 7.836, "b": 10.127, "c": 9.156, "beta": 115.32}, "sites": [["K", "4e", 0.1414, 0.1419, 0.0753], ["Fe", "4e", 0.2304, 0.6217, 0.2424], ["Fe", "4e", 0.4304, 0.1196, 0.5523], ["P", "4e", 0.1154, 0.5946, 0.8497], ["P", "4e", 0.4878, 0.161, 0.8642], ["O", "4e", 0.0305, 0.507, 0.2553], ["O", "4e", 0.0914, 0.7179, 0.7464], ["O", "4e", 0.0951, 0.6284, 0.0042], ["O", "4e", 0.3142, 0.5341, 0.8935], ["O", "4e", 0.347, 0.6108, 0.4856], ["O", "4e", 0.3389, 0.2318, 0.9024], ["O", "4e", 0.3899, 0.045, 0.7433], ["O", "4e", 0.4491, 0.745, 0.2385]], "relaxed_in": "r²SCAN+U (U = 2.5 eV on Fe)", "starting_structure": "a calculated one from the Materials Project"}, "ground_state": {"method": "r²SCAN+U", "program": "dft", "energy_above_hull_meV_per_atom": 0, "band_gap_eV": 1.2, "magnetic_order": "antiferromagnetic"}, "notes_on_the_results": {"notes": ["The valence bands are as high at the zone-boundary point k = (0.5, 0, −0.5), to within 0.01 eV."]}, "run_times": {"this_property": ["HSE06 single point with band energies (52 atoms, 12 k-points, bands at 6 k-points, spin-polarised): 97 s on 32 vCPUs (AMD EPYC)."]}}